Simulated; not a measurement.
{"formula": "TlBi3O4Br2", "space_group": "Amm2", "property": "electric field gradients and quadrupole couplings", "method": {"name": "r²SCAN", "program": "dft", "known_error": "In our tests on 74 crystals, 83 quadrupole couplings of various elements lay typically 10% from the measured ones, and within 25% four times in five, though small ones can be far off."}, "notes": ["The gradients are for atoms at rest. Vzz is the tensor's principal value of largest size. A coupling is the size of eQVzz/h, for the isotope's tabulated quadrupole moment Q (Stone, IAEA, INDC(NDS)-0833, 2021, and for Bi arXiv:2503.19488). A site's number counts its element's sites in the structure's order. The gradients are calculated with harder PAW data than usual, which can change the gradients at elements other than Bi by about a tenth.", "Spin–orbit coupling is left out, which can move the gradients at and beside Tl and Bi. In our tests it moved some heavy elements' by next to nothing, and Bi's in Bi₂Se₃ by over half.", "The remaining notes are on the crystal's structure and ground state.", "The gap in r²SCAN is typically 20 to 30% too narrow, by our tests.", "With spin–orbit coupling a gap in r²SCAN is usually too narrow, so it needn't be nearer the real one than the gap without."], "caution": "Some of these results are doubtful; see the notes after them.", "values": {"sites": {"Tl": {"Vzz_1e21_V_per_m2": -7.57, "asymmetry": 0.42}, "Bi1": {"Vzz_1e21_V_per_m2": -17.0, "asymmetry": 0.66, "Vzz_axis": "along c", "isotope": "209Bi", "quadrupole_coupling_size_MHz": 174, "highest_NQR_line_MHz": 27.9}, "Bi2": {"Vzz_1e21_V_per_m2": -45.3, "asymmetry": 0.0, "Vzz_axis": "along c", "isotope": "209Bi", "quadrupole_coupling_size_MHz": 462, "highest_NQR_line_MHz": 77.0}, "Bi3": {"Vzz_1e21_V_per_m2": -17.9, "asymmetry": 0.63, "Vzz_axis": "along c", "isotope": "209Bi", "quadrupole_coupling_size_MHz": 183, "highest_NQR_line_MHz": 29.5}, "O": {"Vzz_1e21_V_per_m2": -6.19, "asymmetry": 0.16, "isotope": "17O", "quadrupole_coupling_size_MHz": 3.83, "highest_NQR_line_MHz": 1.14}, "Br1": {"Vzz_1e21_V_per_m2": 1.53, "asymmetry": 0.55, "isotope": "79Br", "quadrupole_coupling_size_MHz": 11.4, "highest_NQR_line_MHz": 5.98}, "Br2": {"Vzz_1e21_V_per_m2": 2.2, "asymmetry": 0.84, "isotope": "79Br", "quadrupole_coupling_size_MHz": 16.4, "highest_NQR_line_MHz": 9.13}}}, "structure": {"cell": {"a": 5.636, "b": 5.622, "c": 13.463}, "sites": [["Tl", "2a", 0, 0, 0], ["Bi", "2a", 0, 0, 0.2895], ["Bi", "2b", 0.5, 0, 0.4543], ["Bi", "2b", 0.5, 0, 0.7901], ["O", "8f", 0.2617, 0.2382, 0.3715], ["Br", "2a", 0, 0, 0.6555], ["Br", "2b", 0.5, 0, 0.1427]], "relaxed_in": "r²SCAN", "starting_structure": "a calculated one, made by putting other elements into a structure from the Materials Project or the Crystallography Open Database and relaxing it with the learned potential PET-OMat"}, "ground_state": {"method": "r²SCAN", "program": "dft", "energy_above_hull_meV_per_atom": 9, "magnetic_order": "none"}, "notes_on_the_results": {"notes": ["By Löwdin's projections, Bi1's p orbital along the axis of Vzz holds 0.63 electrons, and the two across it 0.54 each on average; Bi2's p orbital along the axis of Vzz holds 0.74 electrons, and the two across it 0.52 each on average; Bi3's p orbital along the axis of Vzz holds 0.64 electrons, and the two across it 0.54 each on average. These counts move charge from anions to cations, so they compare only between sites with like neighbours, and to about 0.03 electron. In our tests such counts followed large changes of a gradient, but not always those of about 10%.", "Where the asymmetry is near 1, Vzz's sign and axis say little."]}, "run_times": {"this_property": ["r²SCAN single point with electric field gradients (10 atoms, 200 k-points, 800 eV cutoff): 1.9 min on 4 vCPUs (Intel Xeon).", "r²SCAN single point (10 atoms, 200 k-points): 46 s on 4 vCPUs (Intel Xeon).", "Together these used 11 vCPU-minutes."]}}